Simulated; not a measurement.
{"formula": "La2Pd2O5", "space_group": "P4_2/m", "property": "doping limits", "method": {"name": "r²SCAN supercells of the charged native defects, at one k-point, corrected for their size, and set against HSE06's band edges", "program": "VASP 6.6.1, with our DFT code for the band edges and the permittivity, and pydefect 0.10.1 for the correction", "known_error": "Where two crystals' limits differed by 0.75 eV or more, the one with the lower value had reached the higher measured carrier density in 26 of 26 p-type pairs, mostly against three oxides, and 36 of 47 n-type ones, and in wide gaps the limits can be too hopeful by 0.7 eV or more."}, "notes": ["The limits are from vacancies of La, Pd and O; interstitial La, Pd and O; the antisites O on La, O on Pd, La on O, La on Pd, Pd on O and Pd on La. Net charges are in brackets, with any spin. With its electrons paired, each is taken at its usual charges, or, if it has none, at growing charges of both signs, up to one that is too great for it, and beyond 4 only as far as its ions' full charges lead. Unpaired electrons are tried where one of those states has a level for them. A listed state needn't be the defect's stable one anywhere in the gap, and at a high charge may include carriers that the host traps beside it. The supercell has 72 atoms, and its images lie 11.0 Å apart. There, at one mean-value k-point, away from Γ, VASP relaxed 80 defect structures with PBEsol, and then, with r²SCAN, each defect's best at each charge that it held. A relaxation stops, often at its first step in the second functional, once it is predicted to gain under 4 meV more in the first or 8 meV in the second, and that gain is counted. One that runs out of steps may have up to 50 meV left. The size correction (after Kumagai and Oba) uses a static permittivity of 17.4 to 18.0 by axis.", "A limit is the Fermi level at which the first of these native defects costs nothing, and says nothing of whether a dopant dissolves or is shallow.", "The remaining notes are on the crystal's structure and ground state.", "In our tests on compounds of Rh, Ir, Pd, Pt or Au with oxygen or a halogen, the gap in r²SCAN was typically 30 to 50% narrower than HSE06's, which may itself be too wide."], "caution": "Some of these results are doubtful; see the notes after them.", "values": {"host_band_gap_eV": 2.87, "p_type_limit_above_valence_band_eV": 0.01, "n_type_limit_below_conduction_band_eV": 0.56, "growth_for_these_limits": "the best for each doping", "are_only_lower_bounds": true}, "structure": {"cell": {"a": 6.711, "c": 5.625}, "sites": [["La", "4j", 0.1078, 0.2632, 0], ["Pd", "4j", 0.4052, 0.6898, 0], ["O", "2e", 0, 0, 0.25], ["O", "8k", 0.2018, 0.5944, 0.2423]], "relaxed_in": "r²SCAN", "starting_structure": "a measured one from the Crystallography Open Database"}, "ground_state": {"method": "r²SCAN", "program": "our DFT code", "energy_above_hull_meV_per_atom": 0, "magnetic_order": "none"}, "notes_on_the_results": {"notes": ["Aligned by the mean electrostatic potential, HSE06's valence-band top lies 0.78 eV below r²SCAN's, and its conduction-band bottom 0.64 eV above r²SCAN's, whose gap is 1.45 eV with the supercell's settings. In compounds of Pd, HSE06's gap may err either way, and the limits with it, which we haven't checked. The chemical potentials are bounded by the crystal's competing phases, calculated in our DFT code with r²SCAN at 0 K, and by O₂ at 1000 K and 1 bar, with free energies from CODATA and the NIST-JANAF tables. Any lower form of its own formula is ignored.", "p-type limit: 0.01 eV, counted from the valence-band top into the gap. With the Fermi level there, the O vacancy (2+) costs nothing. By HSE06's edges that is too near the edge to tell whether p-type doping is hindered. This is in the growth that favours p-type doping most, with chemical potentials, counted from the elements at 0 K, of −7.98 eV for La, −0.07 eV for Pd and −1.10 eV for O, in equilibrium with O₂ gas at 1000 K and 1 bar and solid PdO from the Materials Project.", "In that growth, with the Fermi level at the valence-band top, the formation energies, in the order in which the donors would pin it, are −0.02 eV for the O vacancy (2+), 0.18 eV for interstitial Pd (3+, spin 1/2), 0.73 eV for interstitial Pd (2+, spin 1), 2.97 eV for Pd on O (4+), 2.46 eV for Pd on O (3+, spin 1/2), 4.60 eV for La on O (5+), 2.24 eV for Pd on O (2+), 3.45 eV for interstitial La (3+), 5.26 eV for La on O (4+, spin 1/2), 1.84 eV for La on Pd (+), 5.68 eV for La on O (3+), 1.90 eV for interstitial Pd (+, spin 1/2), 4.79 eV for interstitial La (2+, spin 1/2), 3.32 eV for Pd on O (+, spin 1/2), 7.05 eV for La on O (2+, spin 1/2), 6.41 eV for O on La (+) and 8.69 eV for La on O (+, spin 1). Where a defect costs more at a greater charge, by these energies it never takes that charge with the Fermi level in the gap. Around the O vacancy (2+), its 4 nearest La (at first 2.37 Å away) move about 0.2 Å outwards, and its 2 nearest O (at first 2.81 Å away) move about 0.2 Å inwards.", "n-type limit: 0.56 eV, counted from the conduction-band bottom into the gap. With the Fermi level there, the Pd vacancy (2−) costs nothing. This is in the growth that favours n-type doping most, with chemical potentials, counted from the elements at 0 K, of −6.81 eV for La, 0.00 eV for Pd and −1.60 eV for O, in equilibrium with elemental Pd and solid La₂O₃ from the Materials Project.", "In that growth, with the Fermi level at the conduction-band bottom, the formation energies, in the order in which the acceptors would pin it, are −1.12 eV for the Pd vacancy (2−), −0.62 eV for the La vacancy (3−), −0.75 eV for O on Pd (4−), 0.27 eV for Pd on La (−), 0.85 eV for interstitial O (2−), 2.36 eV for O on La (5−), 1.43 eV for O on Pd (2−), 2.54 eV for O on La (3−), 1.70 eV for the La vacancy (2−, spin 1/2), 1.12 eV for interstitial O (−, spin 1/2), 1.47 eV for the Pd vacancy (−, spin 1/2), 3.60 eV for O on La (2−, spin 1/2), 3.02 eV for O on Pd (−, spin 1/2), 3.18 eV for Pd on O (−, spin 1/2), 5.26 eV for O on La (−) and 8.62 eV for La on O (−). Around the Pd vacancy (2−), its 4 nearest O (at first 2.03 to 2.06 Å away) move about 0.2 Å outwards.", "O on La (3+), O on La (2+), O on Pd (2+), O on Pd (+) and La on Pd (2+) are left out, since each doesn't hold that charge here, and takes electrons from the valence band or from distant atoms. La on O (3−), La on O (2−) and Pd on O (2−) are left out, since each doesn't hold that charge here, and gives electrons to the conduction band or to distant atoms. O on La (4−) is left out, since it gave no energy, so a limit may in truth lie deeper in the gap. Whether a defect holds a charge was tested only in PBEsol or r²SCAN, so a state that is left out might be held with the Fermi level between r²SCAN's band edge and HSE06's. Both limits lie beyond r²SCAN's own band edges, so such a state could pin the Fermi level sooner. A hole or an electron in a wide orbital that is made of a band's own states is taken to move with that band's edge from r²SCAN to HSE06. The formation energies above include that change, which is 1.57 eV for O on La (+), 1.57 eV for Pd on O (4+), 0.78 eV for Pd on O (3+, spin 1/2), 0.78 eV for the La vacancy (2−, spin 1/2) and 0.78 eV for the Pd vacancy (−, spin 1/2).", "A self-trapped hole in the perfect crystal, which isn't counted here, costs nothing with the Fermi level 0.23 eV above the valence-band top, so by this method it pins the Fermi level there first."]}, "run_times": {"this_property": ["Our DFT code, r²SCAN single point (18 atoms, 36 k-points): 9 s on 4 vCPUs (AMD EPYC).", "Our DFT code, HSE06 single point with band energies (18 atoms, 54 k-points, bands at 2 k-points): 1.9 min on 16 vCPUs (AMD EPYC).", "Our DFT code, r²SCAN single point with band energies (18 atoms, 90 k-points, bands at 4 k-points): 11 s on 4 vCPUs (AMD EPYC).", "Our DFT code, r²SCAN DFPT Γ-point phonons, permittivity and Born charges with their ground state (18 atoms, 54 k-points, further k-points of its own for the field's response): 55 s on 16 vCPUs (AMD EPYC).", "pydefect, finite-size charge corrections, 115 runs: 1 to 4 s each on 4 vCPUs, summing to 4.4 min.", "Its runs, timed or not, include those on the perfect crystal, and any on an element, but not those behind its hull of competing phases."]}}